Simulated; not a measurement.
{"material": "amorphous Ga₀.₉Ti₀.₁O₁.₅₅ on GaN", "family": "amorphous insulators on GaN and silicon carbide", "design": {"channel": "GaN", "host": "Ga", "guest": "Ti", "share": 0.1, "nitrogen": 0}, "what": "one periodic stack of amorphous Ga₀.₉Ti₀.₁O₁.₅₅ and GaN(0001), with two interfaces", "formula": "Ga164Ti5H18N120O85", "method": "Quenched from the melt with the learned potential PET-MAD, and partly relaxed in r²SCAN with the channel's inner planes held. The barriers use this stack's line-up, HSE06 edges for the channel, and dielectric-dependent PBE0 edges for the vibrating glass. The channel is two mirrored halves, whose backs are capped with hydrogen and face each other across a gap.", "check_against_measurements": {"summary": "Barriers for holes were compared with 18 photoemission values from three groups, mostly of simple oxides on GaN. A change of insulator within one group's values was 0.63 eV off, against 1.03 eV for predicting no change, but among the metal oxides alone it was hardly better than predicting no change. Barriers for electrons failed the same check (1.6 eV off, no better than no change), and oxynitrides, the interface's own dipole and the other properties are unchecked.", "properties": {"barrier for holes": {"bar": "missed, with an error in a change of 0.63 eV, where 0.5 was allowed and predicting no change gives 1.03", "least_change_taken_as_resolved": "0.65 eV"}}, "failed": {"barrier for electrons": "an error in a change of 1.63 eV, against a bar of 0.50 and 1.60 for predicting no change"}}, "known_limit": "Against 12 measured cases on GaN and SiC, ten of this method's conduction edges were within about 0.8 eV, as often high as low. MgO's was about 3 eV too low, and that of an oxide of Al and Ti 1.5 eV too high. So a change in the barrier for electrons between insulators was no better than predicting none.", "caveats": ["By our own rule, a cell is partly crystallised if its cations' strongest Bragg peak is over half a perfect crystal's. Glassy ones have 0.15 to 0.4 of it, and some lie between.", "The hybrid's gaps of these glasses can miss those of real films by about 2 eV either way. Silica's is 9.9 eV against a measured 8.9 (Afanas'ev and Stesmans, 2000), and MgO's barriers on GaN are 2.3 eV for holes and 0.1 for electrons, against a measured 1.2 and 2.8 (Supardan and colleagues, 2019)."], "against_photoemission": "This very pair wasn't compared. In the check's Ga₂O₃ on GaN, the insulator's conduction edge over the channel's valence edge is 0.38 eV below one group's measured value, and the barrier for holes is within 0.1 eV of one group's measured value. This design may miss by another amount.", "quench_ps": 14.1, "partly_crystallised": false, "strongest_bragg_peak_of_the_cations": 0.174, "barriers_ev": {"electrons": 0.605, "holes": 1.079}, "r2scan_gap_at_one_k_point_ev": 2.001, "largest_force_left_ev_angstrom": 0.031, "structure_from_learned_potential": {"lattice_angstrom": [[9.567, 5.524, 0.0], [-9.567, 5.524, 0.0], [0.0, 0.0, 46.277]], "sites_fractional": [["Ga", 0.9966, 0.4974, 0.6037], ["Ga", 0.1677, 0.8339, 0.6089], ["Ga", 0.0066, 0.0096, 0.6088], ["Ga", 0.1656, 0.3372, 0.6053], ["Ga", 0.3312, 0.662, 0.6064], ["Ga", 0.3342, 0.168, 0.6057], ["Ga", 0.4956, 0.5021, 0.6058], ["Ga", 0.6719, 0.8298, 0.6088], ["Ga", 0.5006, 0.0011, 0.6048], ["Ga", 0.6678, 0.3358, 0.6043], ["Ga", 0.8315, 0.6659, 0.6062], ["Ga", 0.8291, 0.1606, 0.6075], ["N", 0.1644, 0.6679, 0.5922], ["N", 0.3323, 0.9993, 0.5923], ["N", 0.1706, 0.1718, 0.5922], ["N", 0.3279, 0.4996, 0.5904], ["N", 0.5026, 0.8319, 0.5944], ["N", 0.5001, 0.3358, 0.5924], ["N", 0.6671, 0.6659, 0.5921], ["N", 0.836, 0.9984, 0.593], ["N", 0.6671, 0.167, 0.5923], ["N", 0.8322, 0.5016, 0.5913], ["N", 0.0017, 0.8374, 0.5951], ["N", 0.9933, 0.3278, 0.5919], ["Ga", 0.1668, 0.6677, 0.5504], ["Ga", 0.3325, 0.9994, 0.5503], ["Ga", 0.1668, 0.1672, 0.5503], ["Ga", 0.3323, 0.5, 0.5495], ["Ga", 0.5009, 0.8324, 0.5511], ["Ga", 0.4996, 0.334, 0.5502], ["Ga", 0.6668, 0.6671, 0.5504], ["Ga", 0.834, 0.9996, 0.5511], ["Ga", 0.6676, 0.1667, 0.5501], ["Ga", 0.8333, 0.5007, 0.5496], ["Ga", 0.0009, 0.8346, 0.5515], ["Ga", 0.9989, 0.3318, 0.55], ["N", 0.0, 0.5, 0.5363], ["N", 0.1667, 0.8333, 0.5363], ["N", 0.0, 0.0, 0.5363], ["N", 0.1667, 0.3333, 0.5363], ["N", 0.3333, 0.6667, 0.5363], ["N", 0.3333, 0.1667, 0.5363], ["N", 0.5, 0.5, 0.5363], ["N", 0.6667, 0.8333, 0.5363], ["N", 0.5, 0.0, 0.5363], ["N", 0.6667, 0.3333, 0.5363], ["N", 0.8333, 0.6667, 0.5363], ["N", 0.8333, 0.1667, 0.5363], ["Ga", 0.0, 0.5, 0.4941], ["Ga", 0.1667, 0.8333, 0.4941], ["Ga", 0.0, 0.0, 0.4941], ["Ga", 0.1667, 0.3333, 0.4941], ["Ga", 0.3333, 0.6667, 0.4941], ["Ga", 0.3333, 0.1667, 0.4941], ["Ga", 0.5, 0.5, 0.4941], ["Ga", 0.6667, 0.8333, 0.4941], ["Ga", 0.5, 0.0, 0.4941], ["Ga", 0.6667, 0.3333, 0.4941], ["Ga", 0.8333, 0.6667, 0.4941], ["Ga", 0.8333, 0.1667, 0.4941], ["N", 0.1667, 0.6667, 0.4802], ["N", 0.3333, 1.0, 0.4802], ["N", 0.1667, 0.1667, 0.4802], ["N", 0.3333, 0.5, 0.4802], ["N", 0.5, 0.8333, 0.4802], ["N", 0.5, 0.3333, 0.4802], ["N", 0.6667, 0.6667, 0.4802], ["N", 0.8333, 1.0, 0.4802], ["N", 0.6667, 0.1667, 0.4802], ["N", 0.8333, 0.5, 0.4802], ["N", 0.0, 0.8333, 0.4802], ["N", 1.0, 0.3333, 0.4802], ["Ga", 0.1667, 0.6667, 0.4379], ["Ga", 0.3333, 1.0, 0.4379], ["Ga", 0.1667, 0.1667, 0.4379], ["Ga", 0.3333, 0.5, 0.4379], ["Ga", 0.5, 0.8333, 0.4379], ["Ga", 0.5, 0.3333, 0.4379], ["Ga", 0.6667, 0.6667, 0.4379], ["Ga", 0.8333, 1.0, 0.4379], ["Ga", 0.6667, 0.1667, 0.4379], ["Ga", 0.8333, 0.5, 0.4379], ["Ga", 0.0, 0.8333, 0.4379], ["Ga", 1.0, 0.3333, 0.4379], ["N", 0.0, 0.5, 0.4241], ["N", 0.1667, 0.8333, 0.4241], ["N", 0.0, 0.0, 0.4241], ["N", 0.1667, 0.3333, 0.4241], ["N", 0.3333, 0.6667, 0.4241], ["N", 0.3333, 0.1667, 0.4241], ["N", 0.5, 0.5, 0.4241], ["N", 0.6667, 0.8333, 0.4241], ["N", 0.5, 0.0, 0.4241], ["N", 0.6667, 0.3333, 0.4241], ["N", 0.8333, 0.6667, 0.4241], ["N", 0.8333, 0.1667, 0.4241], ["Ga", 0.0, 0.5, 0.3818], ["Ga", 0.1667, 0.8333, 0.3818], ["Ga", 0.0, 0.0, 0.3818], ["Ga", 0.1667, 0.3333, 0.3818], ["Ga", 0.3333, 0.6667, 0.3818], ["Ga", 0.3333, 0.1667, 0.3818], ["Ga", 0.5, 0.5, 0.3818], ["Ga", 0.6667, 0.8333, 0.3818], ["Ga", 0.5, 0.0, 0.3818], ["Ga", 0.6667, 0.3333, 0.3818], ["Ga", 0.8333, 0.6667, 0.3818], ["Ga", 0.8333, 0.1667, 0.3818], ["N", 0.1667, 0.6667, 0.368], ["N", 0.3333, 1.0, 0.368], ["N", 0.1667, 0.1667, 0.368], ["N", 0.3333, 0.5, 0.368], ["N", 0.5, 0.8333, 0.368], ["N", 0.5, 0.3333, 0.368], ["N", 0.6667, 0.6667, 0.368], ["N", 0.8333, 1.0, 0.368], ["N", 0.6667, 0.1667, 0.368], ["N", 0.8333, 0.5, 0.368], ["N", 0.0, 0.8333, 0.368], ["N", 1.0, 0.3333, 0.368], ["H", 0.3333, 1.0, 0.3459], ["H", 0.1667, 0.1667, 0.3459], ["H", 0.3333, 0.5, 0.3459], ["H", 0.5, 0.8333, 0.3459], ["H", 0.6667, 0.6667, 0.3459], ["H", 0.6667, 0.1667, 0.3459], ["H", 0.8333, 0.5, 0.3459], ["H", 0.0, 0.8333, 0.3459], ["H", 1.0, 0.3333, 0.3459], ["Ga", 0.0046, 0.5042, 0.9987], ["Ga", 0.17, 0.8308, 0.9992], ["Ga", 0.0022, 0.0001, 0.9993], ["Ga", 0.1652, 0.3279, 0.0022], ["Ga", 0.3333, 0.661, 0.0018], ["Ga", 0.3325, 0.1602, 0.001], ["Ga", 0.4941, 0.496, 0.999], ["Ga", 0.6672, 0.8263, 0.9994], ["Ga", 0.4965, 0.9945, 0.0026], ["Ga", 0.6696, 0.3316, 0.0016], ["Ga", 0.8269, 0.661, 0.9971], ["Ga", 0.8295, 0.161, 0.9999], ["N", 0.1678, 0.6657, 0.0144], ["N", 0.3307, 0.9949, 0.0154], ["N", 0.1664, 0.1612, 0.015], ["N", 0.3317, 0.4945, 0.0154], ["N", 0.5023, 0.8292, 0.0136], ["N", 0.4999, 0.3311, 0.0125], ["N", 0.6636, 0.6591, 0.0135], ["N", 0.8335, 0.9964, 0.0134], ["N", 0.6657, 0.1629, 0.0148], ["N", 0.8362, 0.5016, 0.0132], ["N", 0.9978, 0.8283, 0.0107], ["N", 0.9961, 0.3318, 0.0124], ["Ga", 0.1666, 0.6666, 0.0562], ["Ga", 0.3325, 0.9991, 0.0568], ["Ga", 0.1664, 0.1655, 0.0566], ["Ga", 0.3338, 0.4994, 0.0568], ["Ga", 0.5009, 0.8326, 0.0562], ["Ga", 0.4998, 0.3335, 0.0557], ["Ga", 0.6666, 0.6654, 0.0557], ["Ga", 0.8335, 0.9995, 0.0558], ["Ga", 0.667, 0.1664, 0.0566], ["Ga", 0.8345, 0.5013, 0.0556], ["Ga", 0.9995, 0.8323, 0.0548], ["Ga", 0.9991, 0.3336, 0.0556], ["N", 0.0, 0.5, 0.07], ["N", 0.1667, 0.8333, 0.07], ["N", 0.0, 0.0, 0.07], ["N", 0.1667, 0.3333, 0.07], ["N", 0.3333, 0.6667, 0.07], ["N", 0.3333, 0.1667, 0.07], ["N", 0.5, 0.5, 0.07], ["N", 0.6667, 0.8333, 0.07], ["N", 0.5, 0.0, 0.07], ["N", 0.6667, 0.3333, 0.07], ["N", 0.8333, 0.6667, 0.07], ["N", 0.8333, 0.1667, 0.07], ["Ga", 0.0, 0.5, 0.1122], ["Ga", 0.1667, 0.8333, 0.1122], ["Ga", 0.0, 0.0, 0.1122], ["Ga", 0.1667, 0.3333, 0.1122], ["Ga", 0.3333, 0.6667, 0.1122], ["Ga", 0.3333, 0.1667, 0.1122], ["Ga", 0.5, 0.5, 0.1122], ["Ga", 0.6667, 0.8333, 0.1122], ["Ga", 0.5, 0.0, 0.1122], ["Ga", 0.6667, 0.3333, 0.1122], ["Ga", 0.8333, 0.6667, 0.1122], ["Ga", 0.8333, 0.1667, 0.1122], ["N", 0.1667, 0.6667, 0.1261], ["N", 0.3333, 1.0, 0.1261], ["N", 0.1667, 0.1667, 0.1261], ["N", 0.3333, 0.5, 0.1261], ["N", 0.5, 0.8333, 0.1261], ["N", 0.5, 0.3333, 0.1261], ["N", 0.6667, 0.6667, 0.1261], ["N", 0.8333, 1.0, 0.1261], ["N", 0.6667, 0.1667, 0.1261], ["N", 0.8333, 0.5, 0.1261], ["N", 0.0, 0.8333, 0.1261], ["N", 1.0, 0.3333, 0.1261], ["Ga", 0.1667, 0.6667, 0.1684], ["Ga", 0.3333, 1.0, 0.1684], ["Ga", 0.1667, 0.1667, 0.1684], ["Ga", 0.3333, 0.5, 0.1684], ["Ga", 0.5, 0.8333, 0.1684], ["Ga", 0.5, 0.3333, 0.1684], ["Ga", 0.6667, 0.6667, 0.1684], ["Ga", 0.8333, 1.0, 0.1684], ["Ga", 0.6667, 0.1667, 0.1684], ["Ga", 0.8333, 0.5, 0.1684], ["Ga", 0.0, 0.8333, 0.1684], ["Ga", 1.0, 0.3333, 0.1684], ["N", 0.0, 0.5, 0.1822], ["N", 0.1667, 0.8333, 0.1822], ["N", 0.0, 0.0, 0.1822], ["N", 0.1667, 0.3333, 0.1822], ["N", 0.3333, 0.6667, 0.1822], ["N", 0.3333, 0.1667, 0.1822], ["N", 0.5, 0.5, 0.1822], ["N", 0.6667, 0.8333, 0.1822], ["N", 0.5, 0.0, 0.1822], ["N", 0.6667, 0.3333, 0.1822], ["N", 0.8333, 0.6667, 0.1822], ["N", 0.8333, 0.1667, 0.1822], ["Ga", 0.0, 0.5, 0.2245], ["Ga", 0.1667, 0.8333, 0.2245], ["Ga", 0.0, 0.0, 0.2245], ["Ga", 0.1667, 0.3333, 0.2245], ["Ga", 0.3333, 0.6667, 0.2245], ["Ga", 0.3333, 0.1667, 0.2245], ["Ga", 0.5, 0.5, 0.2245], ["Ga", 0.6667, 0.8333, 0.2245], ["Ga", 0.5, 0.0, 0.2245], ["Ga", 0.6667, 0.3333, 0.2245], ["Ga", 0.8333, 0.6667, 0.2245], ["Ga", 0.8333, 0.1667, 0.2245], ["N", 0.1667, 0.6667, 0.2383], ["N", 0.3333, 1.0, 0.2383], ["N", 0.1667, 0.1667, 0.2383], ["N", 0.3333, 0.5, 0.2383], ["N", 0.5, 0.8333, 0.2383], ["N", 0.5, 0.3333, 0.2383], ["N", 0.6667, 0.6667, 0.2383], ["N", 0.8333, 1.0, 0.2383], ["N", 0.6667, 0.1667, 0.2383], ["N", 0.8333, 0.5, 0.2383], ["N", 0.0, 0.8333, 0.2383], ["N", 1.0, 0.3333, 0.2383], ["H", 0.3333, 1.0, 0.2604], ["H", 0.1667, 0.1667, 0.2604], ["H", 0.3333, 0.5, 0.2604], ["H", 0.5, 0.8333, 0.2604], ["H", 0.6667, 0.6667, 0.2604], ["H", 0.6667, 0.1667, 0.2604], ["H", 0.8333, 0.5, 0.2604], ["H", 0.0, 0.8333, 0.2604], ["H", 1.0, 0.3333, 0.2604], ["O", 0.4781, 0.5092, 0.9588], ["Ga", 0.7877, 0.7517, 0.6741], ["O", 0.1346, 0.7571, 0.8128], ["O", 0.465, 0.5506, 0.6406], ["O", 0.3044, 0.9506, 0.8572], ["O", 0.3107, 0.1246, 0.9617], ["Ga", 0.717, 0.8566, 0.8815], ["Ga", 0.2999, 0.4652, 0.9413], ["Ga", 0.3895, 0.1588, 0.728], ["O", 0.713, 0.8389, 0.6477], ["Ga", 0.6909, 0.9572, 0.677], ["Ga", 0.8418, 0.4901, 0.9426], ["Ga", 0.8321, 0.4035, 0.7772], ["O", 0.1425, 0.3579, 0.6445], ["O", 0.2663, 0.305, 0.916], ["Ga", 0.8747, 0.7098, 0.843], ["Ga", 0.5995, 0.306, 0.8956], ["Ga", 0.5598, 0.5554, 0.8748], ["O", 0.1902, 0.652, 0.7419], ["Ga", 0.6664, 0.513, 0.7204], ["Ga", 0.1233, 0.8256, 0.686], ["Ga", 0.8929, 0.7331, 0.7663], ["Ga", 0.2813, 0.9569, 0.8162], ["O", 0.7854, 0.8858, 0.6988], ["O", 0.2933, 0.8457, 0.7005], ["Ti", 0.2139, 0.1581, 0.676], ["Ga", 0.3777, 0.8452, 0.8733], ["O", 0.2852, 0.6679, 0.645], ["O", 0.455, 0.1472, 0.8109], ["O", 0.5343, 0.1927, 0.6993], ["O", 0.8323, 0.9909, 0.9059], ["O", 0.8148, 0.9641, 0.8466], ["O", 0.5697, 0.7733, 0.8041], ["O", 0.5566, 0.8823, 0.864], ["Ti", 0.3406, 0.9923, 0.9358], ["O", 0.7991, 0.4732, 0.7032], ["O", 0.619, 0.5913, 0.6908], ["Ga", 0.1377, 0.5005, 0.7687], ["O", 0.0566, 0.0721, 0.6472], ["Ga", 0.6522, 0.9276, 0.8285], ["O", 0.0073, 0.8787, 0.8571], ["O", 0.7198, 0.662, 0.7475], ["O", 0.1501, 0.139, 0.863], ["O", 0.2207, 0.4053, 0.7494], ["Ga", 0.8939, 0.9721, 0.7291], ["Ga", 0.8258, 0.4886, 0.663], ["O", 0.4379, 0.2423, 0.8712], ["Ga", 0.2091, 0.676, 0.9398], ["Ga", 0.2139, 0.5124, 0.8765], ["O", 0.6984, 0.0791, 0.8051], ["Ti", 0.3468, 0.7219, 0.7178], ["O", 0.2131, 0.0242, 0.9137], ["Ga", 0.9893, 0.1994, 0.6643], ["O", 0.5821, 0.6957, 0.9051], ["O", 0.0178, 0.5495, 0.9584], ["Ga", 0.3996, 0.7471, 0.79], ["O", 0.5035, 0.0161, 0.6456], ["O", 0.6851, 0.3945, 0.7984], ["O", 0.2109, 0.8335, 0.9596], ["O", 0.021, 0.3575, 0.6899], ["O", 0.3049, 0.5652, 0.6951], ["Ga", 0.3041, 0.2908, 0.8778], ["Ga", 0.3692, 0.8472, 0.6632], ["O", 0.2401, 0.0493, 0.701], ["O", 0.4959, 0.5318, 0.7802], ["O", 0.7093, 0.3277, 0.9625], ["O", 0.3565, 0.473, 0.8685], ["O", 0.4566, 0.7396, 0.7508], ["Ga", 0.1775, 0.9897, 0.8748], ["O", 0.0059, 0.0259, 0.9588], ["O", 0.5335, 0.1396, 0.9167], ["O", 0.212, 0.5353, 0.9157], ["Ga", 0.4337, 0.5138, 0.6778], ["Ga", 0.5573, 0.2911, 0.8356], ["O", 0.9051, 0.5786, 0.7562], ["O", 0.0745, 0.6187, 0.6887], ["O", 0.8136, 0.4049, 0.9079], ["Ga", 0.5147, 0.1807, 0.6607], ["O", 0.9809, 0.3974, 0.7433], ["Ga", 0.6353, 0.5309, 0.8021], ["O", 0.7013, 0.8111, 0.9605], ["Ga", 0.6154, 0.7369, 0.7648], ["Ga", 0.0043, 0.0311, 0.8363], ["O", 0.2023, 0.8594, 0.6486], ["Ga", 0.6401, 0.1457, 0.7244], ["Ga", 0.3734, 0.3838, 0.757], ["O", 0.8181, 0.1291, 0.6476], ["O", 0.5031, 0.8342, 0.6873], ["Ga", 0.8361, 0.0942, 0.7791], ["O", 0.152, 0.0136, 0.8096], ["O", 0.9509, 0.7849, 0.6953], ["O", 0.4905, 0.0122, 0.9633], ["O", 0.9903, 0.452, 0.7987], ["O", 0.7913, 0.1194, 0.9596], ["O", 0.6695, 0.3352, 0.645], ["O", 0.7304, 0.2192, 0.7617], ["Ga", 0.6358, 0.6268, 0.9365], ["O", 0.8204, 0.6397, 0.6462], ["O", 0.5077, 0.3636, 0.736], ["Ga", 0.1806, 0.157, 0.9417], ["O", 0.2477, 0.5867, 0.801], ["O", 0.0001, 0.9132, 0.7534], ["O", 0.6012, 0.4709, 0.9063], ["O", 0.3157, 0.6299, 0.963], ["O", 0.9715, 0.4808, 0.6435], ["O", 0.7296, 0.7056, 0.8633], ["Ga", 0.9835, 0.5451, 0.723], ["Ga", 0.0625, 0.2954, 0.7244], ["O", 0.9897, 0.1107, 0.8017], ["O", 0.691, 0.2936, 0.8609], ["Ti", 0.134, 0.5117, 0.6669], ["O", 0.3545, 0.1751, 0.646], ["O", 0.5664, 0.4652, 0.8385], ["O", 0.2757, 0.1865, 0.7575], ["O", 0.4745, 0.0692, 0.7476], ["O", 0.8143, 0.6981, 0.8039], ["O", 0.7536, 0.9215, 0.7596], ["O", 0.9332, 0.582, 0.8489], ["O", 0.0543, 0.1508, 0.6983], ["O", 0.3327, 0.3286, 0.6894], ["O", 0.1765, 0.3119, 0.9635], ["Ti", 0.1009, 0.5992, 0.8269], ["Ga", 0.1069, 0.0754, 0.7764], ["O", 0.7884, 0.617, 0.9562], ["Ga", 0.5523, 0.097, 0.7852], ["O", 0.4091, 0.911, 0.7988], ["Ga", 0.6522, 0.1531, 0.9461], ["Ga", 0.8289, 0.9801, 0.9436], ["O", 0.0381, 0.4186, 0.8602], ["O", 0.9733, 0.1444, 0.7495], ["Ga", 0.8765, 0.4171, 0.8697], ["O", 0.7471, 0.0999, 0.7046], ["O", 0.3199, 0.836, 0.9123], ["O", 0.2522, 0.6742, 0.8571]]}, "structure_after_r2scan": {"lattice_angstrom": [[9.567, 5.524, 0.0], [-9.567, 5.524, 0.0], [0.0, 0.0, 46.277]], "sites_fractional": [["Ga", 0.9976, 0.4998, 0.6029], ["Ga", 0.1677, 0.8365, 0.6082], ["Ga", 0.008, 0.013, 0.6087], ["Ga", 0.1665, 0.3399, 0.6047], ["Ga", 0.3327, 0.6657, 0.6067], ["Ga", 0.3356, 0.1708, 0.6061], ["Ga", 0.4967, 0.506, 0.606], ["Ga", 0.6724, 0.8333, 0.609], ["Ga", 0.5015, 0.0047, 0.6052], ["Ga", 0.6701, 0.3402, 0.6052], ["Ga", 0.8326, 0.669, 0.6067], ["Ga", 0.8301, 0.1636, 0.6073], ["N", 0.1658, 0.6705, 0.5921], ["N", 0.3333, 0.0021, 0.5924], ["N", 0.1726, 0.1749, 0.5922], ["N", 0.3293, 0.5031, 0.5906], ["N", 0.5034, 0.8355, 0.5946], ["N", 0.5019, 0.3394, 0.5929], ["N", 0.6685, 0.6695, 0.5925], ["N", 0.8367, 0.0011, 0.5931], ["N", 0.6681, 0.1707, 0.5926], ["N", 0.8331, 0.505, 0.5914], ["N", 0.0019, 0.8402, 0.5949], ["N", 0.9944, 0.3299, 0.5915], ["Ga", 0.1672, 0.6681, 0.5503], ["Ga", 0.3328, 0.9999, 0.5504], ["Ga", 0.1673, 0.1675, 0.5503], ["Ga", 0.3326, 0.5004, 0.5495], ["Ga", 0.501, 0.833, 0.5512], ["Ga", 0.4999, 0.3344, 0.5505], ["Ga", 0.6672, 0.6676, 0.5506], ["Ga", 0.834, 0.9998, 0.5511], ["Ga", 0.6676, 0.1673, 0.5503], ["Ga", 0.833, 0.501, 0.5496], ["Ga", 0.0006, 0.8348, 0.5515], ["Ga", 0.9989, 0.3319, 0.5498], ["N", 0.0, 0.5, 0.5363], ["N", 0.1667, 0.8333, 0.5363], ["N", 0.0, 0.0, 0.5363], ["N", 0.1667, 0.3333, 0.5363], ["N", 0.3333, 0.6667, 0.5363], ["N", 0.3333, 0.1667, 0.5363], ["N", 0.5, 0.5, 0.5363], ["N", 0.6667, 0.8333, 0.5363], ["N", 0.5, 0.0, 0.5363], ["N", 0.6667, 0.3333, 0.5363], ["N", 0.8333, 0.6667, 0.5363], ["N", 0.8333, 0.1667, 0.5363], ["Ga", 0.0, 0.5, 0.4941], ["Ga", 0.1667, 0.8333, 0.4941], ["Ga", 0.0, 0.0, 0.4941], ["Ga", 0.1667, 0.3333, 0.4941], ["Ga", 0.3333, 0.6667, 0.4941], ["Ga", 0.3333, 0.1667, 0.4941], ["Ga", 0.5, 0.5, 0.4941], ["Ga", 0.6667, 0.8333, 0.4941], ["Ga", 0.5, 0.0, 0.4941], ["Ga", 0.6667, 0.3333, 0.4941], ["Ga", 0.8333, 0.6667, 0.4941], ["Ga", 0.8333, 0.1667, 0.4941], ["N", 0.1667, 0.6667, 0.4802], ["N", 0.3333, 1.0, 0.4802], ["N", 0.1667, 0.1667, 0.4802], ["N", 0.3333, 0.5, 0.4802], ["N", 0.5, 0.8333, 0.4802], ["N", 0.5, 0.3333, 0.4802], ["N", 0.6667, 0.6667, 0.4802], ["N", 0.8333, 1.0, 0.4802], ["N", 0.6667, 0.1667, 0.4802], ["N", 0.8333, 0.5, 0.4802], ["N", 0.0, 0.8333, 0.4802], ["N", 1.0, 0.3333, 0.4802], ["Ga", 0.1667, 0.6667, 0.4379], ["Ga", 0.3333, 1.0, 0.4379], ["Ga", 0.1667, 0.1667, 0.4379], ["Ga", 0.3333, 0.5, 0.4379], ["Ga", 0.5, 0.8333, 0.4379], ["Ga", 0.5, 0.3333, 0.4379], ["Ga", 0.6667, 0.6667, 0.4379], ["Ga", 0.8333, 1.0, 0.4379], ["Ga", 0.6667, 0.1667, 0.4379], ["Ga", 0.8333, 0.5, 0.4379], ["Ga", 0.0, 0.8333, 0.4379], ["Ga", 1.0, 0.3333, 0.4379], ["N", 0.0, 0.5, 0.4241], ["N", 0.1667, 0.8333, 0.4241], ["N", 0.0, 0.0, 0.4241], ["N", 0.1667, 0.3333, 0.4241], ["N", 0.3333, 0.6667, 0.4241], ["N", 0.3333, 0.1667, 0.4241], ["N", 0.5, 0.5, 0.4241], ["N", 0.6667, 0.8333, 0.4241], ["N", 0.5, 0.0, 0.4241], ["N", 0.6667, 0.3333, 0.4241], ["N", 0.8333, 0.6667, 0.4241], ["N", 0.8333, 0.1667, 0.4241], ["Ga", 0.0, 0.5, 0.3818], ["Ga", 0.1667, 0.8333, 0.3818], ["Ga", 0.0, 0.0, 0.3818], ["Ga", 0.1667, 0.3333, 0.3818], ["Ga", 0.3333, 0.6667, 0.3818], ["Ga", 0.3333, 0.1667, 0.3818], ["Ga", 0.5, 0.5, 0.3818], ["Ga", 0.6667, 0.8333, 0.3818], ["Ga", 0.5, 0.0, 0.3818], ["Ga", 0.6667, 0.3333, 0.3818], ["Ga", 0.8333, 0.6667, 0.3818], ["Ga", 0.8333, 0.1667, 0.3818], ["N", 0.1667, 0.6667, 0.368], ["N", 0.3333, 1.0, 0.368], ["N", 0.1667, 0.1667, 0.368], ["N", 0.3333, 0.5, 0.368], ["N", 0.5, 0.8333, 0.368], ["N", 0.5, 0.3333, 0.368], ["N", 0.6667, 0.6667, 0.368], ["N", 0.8333, 1.0, 0.368], ["N", 0.6667, 0.1667, 0.368], ["N", 0.8333, 0.5, 0.368], ["N", 0.0, 0.8333, 0.368], ["N", 1.0, 0.3333, 0.368], ["H", 0.3333, 1.0, 0.3459], ["H", 0.1667, 0.1667, 0.3459], ["H", 0.3333, 0.5, 0.3459], ["H", 0.5, 0.8333, 0.3459], ["H", 0.6667, 0.6667, 0.3459], ["H", 0.6667, 0.1667, 0.3459], ["H", 0.8333, 0.5, 0.3459], ["H", 0.0, 0.8333, 0.3459], ["H", 1.0, 0.3333, 0.3459], ["Ga", 0.0047, 0.5047, 0.9987], ["Ga", 0.1703, 0.8311, 0.9991], ["Ga", 0.0025, 0.0005, 0.9992], ["Ga", 0.1655, 0.3283, 0.0021], ["Ga", 0.3334, 0.6611, 0.0017], ["Ga", 0.3327, 0.1604, 0.0011], ["Ga", 0.4943, 0.4964, 0.9989], ["Ga", 0.6678, 0.8265, 0.9994], ["Ga", 0.4964, 0.9946, 0.0025], ["Ga", 0.6695, 0.3315, 0.0018], ["Ga", 0.8269, 0.6609, 0.9971], ["Ga", 0.8295, 0.1613, 0.9999], ["N", 0.1681, 0.666, 0.0144], ["N", 0.331, 0.9951, 0.0154], ["N", 0.1667, 0.1615, 0.015], ["N", 0.3321, 0.4949, 0.0154], ["N", 0.5026, 0.8293, 0.0136], ["N", 0.5002, 0.3314, 0.0127], ["N", 0.664, 0.6593, 0.0135], ["N", 0.834, 0.9969, 0.0135], ["N", 0.6656, 0.1627, 0.0149], ["N", 0.8364, 0.5017, 0.0133], ["N", 0.998, 0.8286, 0.0108], ["N", 0.9964, 0.3321, 0.0124], ["Ga", 0.1666, 0.6667, 0.0562], ["Ga", 0.3325, 0.9992, 0.0568], ["Ga", 0.1664, 0.1655, 0.0565], ["Ga", 0.3338, 0.4995, 0.0567], ["Ga", 0.5008, 0.8327, 0.0561], ["Ga", 0.4998, 0.3336, 0.0557], ["Ga", 0.6665, 0.6654, 0.0556], ["Ga", 0.8335, 0.9996, 0.0558], ["Ga", 0.6669, 0.1662, 0.0566], ["Ga", 0.8346, 0.5014, 0.0557], ["Ga", 0.9995, 0.8323, 0.0548], ["Ga", 0.9991, 0.3337, 0.0555], ["N", 0.0, 0.5, 0.07], ["N", 0.1667, 0.8333, 0.07], ["N", 0.0, 0.0, 0.07], ["N", 0.1667, 0.3333, 0.07], ["N", 0.3333, 0.6667, 0.07], ["N", 0.3333, 0.1667, 0.07], ["N", 0.5, 0.5, 0.07], ["N", 0.6667, 0.8333, 0.07], ["N", 0.5, 0.0, 0.07], ["N", 0.6667, 0.3333, 0.07], ["N", 0.8333, 0.6667, 0.07], ["N", 0.8333, 0.1667, 0.07], ["Ga", 0.0, 0.5, 0.1122], ["Ga", 0.1667, 0.8333, 0.1122], ["Ga", 0.0, 0.0, 0.1122], ["Ga", 0.1667, 0.3333, 0.1122], ["Ga", 0.3333, 0.6667, 0.1122], ["Ga", 0.3333, 0.1667, 0.1122], ["Ga", 0.5, 0.5, 0.1122], ["Ga", 0.6667, 0.8333, 0.1122], ["Ga", 0.5, 0.0, 0.1122], ["Ga", 0.6667, 0.3333, 0.1122], ["Ga", 0.8333, 0.6667, 0.1122], ["Ga", 0.8333, 0.1667, 0.1122], ["N", 0.1667, 0.6667, 0.1261], ["N", 0.3333, 1.0, 0.1261], ["N", 0.1667, 0.1667, 0.1261], ["N", 0.3333, 0.5, 0.1261], ["N", 0.5, 0.8333, 0.1261], ["N", 0.5, 0.3333, 0.1261], ["N", 0.6667, 0.6667, 0.1261], ["N", 0.8333, 1.0, 0.1261], ["N", 0.6667, 0.1667, 0.1261], ["N", 0.8333, 0.5, 0.1261], ["N", 0.0, 0.8333, 0.1261], ["N", 1.0, 0.3333, 0.1261], ["Ga", 0.1667, 0.6667, 0.1684], ["Ga", 0.3333, 1.0, 0.1684], ["Ga", 0.1667, 0.1667, 0.1684], ["Ga", 0.3333, 0.5, 0.1684], ["Ga", 0.5, 0.8333, 0.1684], ["Ga", 0.5, 0.3333, 0.1684], ["Ga", 0.6667, 0.6667, 0.1684], ["Ga", 0.8333, 1.0, 0.1684], ["Ga", 0.6667, 0.1667, 0.1684], ["Ga", 0.8333, 0.5, 0.1684], ["Ga", 0.0, 0.8333, 0.1684], ["Ga", 1.0, 0.3333, 0.1684], ["N", 0.0, 0.5, 0.1822], ["N", 0.1667, 0.8333, 0.1822], ["N", 0.0, 0.0, 0.1822], ["N", 0.1667, 0.3333, 0.1822], ["N", 0.3333, 0.6667, 0.1822], ["N", 0.3333, 0.1667, 0.1822], ["N", 0.5, 0.5, 0.1822], ["N", 0.6667, 0.8333, 0.1822], ["N", 0.5, 0.0, 0.1822], ["N", 0.6667, 0.3333, 0.1822], ["N", 0.8333, 0.6667, 0.1822], ["N", 0.8333, 0.1667, 0.1822], ["Ga", 0.0, 0.5, 0.2245], ["Ga", 0.1667, 0.8333, 0.2245], ["Ga", 0.0, 0.0, 0.2245], ["Ga", 0.1667, 0.3333, 0.2245], ["Ga", 0.3333, 0.6667, 0.2245], ["Ga", 0.3333, 0.1667, 0.2245], ["Ga", 0.5, 0.5, 0.2245], ["Ga", 0.6667, 0.8333, 0.2245], ["Ga", 0.5, 0.0, 0.2245], ["Ga", 0.6667, 0.3333, 0.2245], ["Ga", 0.8333, 0.6667, 0.2245], ["Ga", 0.8333, 0.1667, 0.2245], ["N", 0.1667, 0.6667, 0.2383], ["N", 0.3333, 1.0, 0.2383], ["N", 0.1667, 0.1667, 0.2383], ["N", 0.3333, 0.5, 0.2383], ["N", 0.5, 0.8333, 0.2383], ["N", 0.5, 0.3333, 0.2383], ["N", 0.6667, 0.6667, 0.2383], ["N", 0.8333, 1.0, 0.2383], ["N", 0.6667, 0.1667, 0.2383], ["N", 0.8333, 0.5, 0.2383], ["N", 0.0, 0.8333, 0.2383], ["N", 1.0, 0.3333, 0.2383], ["H", 0.3333, 1.0, 0.2604], ["H", 0.1667, 0.1667, 0.2604], ["H", 0.3333, 0.5, 0.2604], ["H", 0.5, 0.8333, 0.2604], ["H", 0.6667, 0.6667, 0.2604], ["H", 0.6667, 0.1667, 0.2604], ["H", 0.8333, 0.5, 0.2604], ["H", 0.0, 0.8333, 0.2604], ["H", 1.0, 0.3333, 0.2604], ["O", 0.4779, 0.5108, 0.9589], ["Ga", 0.7842, 0.759, 0.6745], ["O", 0.1231, 0.7574, 0.8133], ["O", 0.4684, 0.5611, 0.6405], ["O", 0.2988, 0.9512, 0.8573], ["O", 0.3109, 0.1261, 0.9618], ["Ga", 0.7145, 0.8585, 0.8819], ["Ga", 0.2997, 0.4677, 0.9411], ["Ga", 0.3895, 0.1678, 0.7289], ["O", 0.71, 0.846, 0.6483], ["Ga", 0.6893, 0.9661, 0.6775], ["Ga", 0.8407, 0.4894, 0.943], ["Ga", 0.8292, 0.4035, 0.7772], ["O", 0.1441, 0.3676, 0.644], ["O", 0.268, 0.3085, 0.9161], ["Ga", 0.8731, 0.7113, 0.8439], ["Ga", 0.5967, 0.3074, 0.896], ["Ga", 0.5582, 0.5578, 0.875], ["O", 0.1811, 0.6517, 0.7405], ["Ga", 0.6627, 0.5193, 0.721], ["Ga", 0.1103, 0.8173, 0.6846], ["Ga", 0.8897, 0.733, 0.7678], ["Ga", 0.2709, 0.9567, 0.8165], ["O", 0.7795, 0.8922, 0.6996], ["O", 0.2793, 0.8401, 0.6999], ["Ti", 0.2177, 0.1651, 0.6763], ["Ga", 0.3739, 0.8473, 0.8733], ["O", 0.2861, 0.675, 0.6453], ["O", 0.4464, 0.1473, 0.8117], ["O", 0.5344, 0.1994, 0.7001], ["O", 0.8303, 0.9934, 0.9062], ["O", 0.8123, 0.9674, 0.8473], ["O", 0.5632, 0.7755, 0.8053], ["O", 0.5535, 0.8848, 0.8649], ["Ti", 0.3402, 0.9946, 0.9359], ["O", 0.792, 0.4761, 0.7045], ["O", 0.6173, 0.6004, 0.6915], ["Ga", 0.1346, 0.5048, 0.7682], ["O", 0.0591, 0.0811, 0.6466], ["Ga", 0.6497, 0.9301, 0.8294], ["O", 0.0034, 0.8809, 0.858], ["O", 0.7185, 0.6691, 0.7482], ["O", 0.1471, 0.1422, 0.8633], ["O", 0.2164, 0.4081, 0.7496], ["Ga", 0.8839, 0.9634, 0.731], ["Ga", 0.8368, 0.5003, 0.6646], ["O", 0.4339, 0.2422, 0.8719], ["Ga", 0.2088, 0.6778, 0.9397], ["Ga", 0.2124, 0.515, 0.8763], ["O", 0.6887, 0.0787, 0.8063], ["Ti", 0.3477, 0.7289, 0.7177], ["O", 0.2111, 0.0259, 0.9142], ["Ga", 0.9917, 0.2044, 0.664], ["O", 0.5808, 0.6977, 0.9057], ["O", 0.0171, 0.5501, 0.9585], ["Ga", 0.3951, 0.7511, 0.7907], ["O", 0.5034, 0.0219, 0.646], ["O", 0.6786, 0.3901, 0.7978], ["O", 0.211, 0.8345, 0.9597], ["O", 0.025, 0.3679, 0.6903], ["O", 0.305, 0.5745, 0.695], ["Ga", 0.302, 0.2935, 0.8778], ["Ga", 0.3654, 0.8545, 0.6636], ["O", 0.2451, 0.0622, 0.7023], ["O", 0.4939, 0.5339, 0.7812], ["O", 0.709, 0.3271, 0.9628], ["O", 0.3556, 0.4762, 0.8685], ["O", 0.4506, 0.7398, 0.7518], ["Ga", 0.174, 0.9928, 0.8752], ["O", 0.0064, 0.0282, 0.9589], ["O", 0.5303, 0.1411, 0.9173], ["O", 0.2113, 0.5375, 0.9155], ["Ga", 0.4342, 0.5234, 0.6776], ["Ga", 0.551, 0.2891, 0.8364], ["O", 0.901, 0.5797, 0.7569], ["O", 0.0472, 0.6157, 0.6866], ["O", 0.8104, 0.4027, 0.9084], ["Ga", 0.5198, 0.1903, 0.6614], ["O", 0.9757, 0.3982, 0.7435], ["Ga", 0.6318, 0.5283, 0.8027], ["O", 0.7027, 0.8125, 0.9606], ["Ga", 0.6105, 0.7384, 0.7664], ["Ga", 0.0009, 0.0343, 0.8363], ["O", 0.1976, 0.8625, 0.6481], ["Ga", 0.6394, 0.1515, 0.7248], ["Ga", 0.3683, 0.3872, 0.7581], ["O", 0.8208, 0.1365, 0.6474], ["O", 0.5004, 0.846, 0.6888], ["Ga", 0.8289, 0.1014, 0.7789], ["O", 0.1428, 0.0155, 0.8099], ["O", 0.9496, 0.8028, 0.6955], ["O", 0.4908, 0.012, 0.9632], ["O", 0.9864, 0.4547, 0.7992], ["O", 0.7909, 0.1198, 0.9597], ["O", 0.6757, 0.3443, 0.6459], ["O", 0.7343, 0.2158, 0.7625], ["Ga", 0.6353, 0.6272, 0.9366], ["O", 0.8236, 0.6473, 0.647], ["O", 0.502, 0.3709, 0.7362], ["Ga", 0.1818, 0.1599, 0.9417], ["O", 0.242, 0.5909, 0.8008], ["O", 0.9945, 0.9128, 0.7549], ["O", 0.6012, 0.4737, 0.9064], ["O", 0.3149, 0.631, 0.963], ["O", 0.9726, 0.4817, 0.6425], ["O", 0.7263, 0.708, 0.8634], ["Ga", 0.9815, 0.5489, 0.7234], ["Ga", 0.0578, 0.2957, 0.7245], ["O", 0.9817, 0.1156, 0.8021], ["O", 0.6872, 0.294, 0.8613], ["Ti", 0.1323, 0.5129, 0.6658], ["O", 0.3577, 0.1794, 0.6462], ["O", 0.5642, 0.4648, 0.8391], ["O", 0.2721, 0.1912, 0.7589], ["O", 0.4766, 0.0801, 0.7486], ["O", 0.8094, 0.6957, 0.805], ["O", 0.7456, 0.9243, 0.7607], ["O", 0.929, 0.582, 0.8502], ["O", 0.0595, 0.1626, 0.6975], ["O", 0.3357, 0.3383, 0.6881], ["O", 0.178, 0.314, 0.9635], ["Ti", 0.0953, 0.6001, 0.827], ["Ga", 0.0993, 0.0814, 0.7766], ["O", 0.7874, 0.6163, 0.9564], ["Ga", 0.5459, 0.0978, 0.7864], ["O", 0.3966, 0.9119, 0.7979], ["Ga", 0.6518, 0.1535, 0.946], ["Ga", 0.8295, 0.9819, 0.9438], ["O", 0.0362, 0.4207, 0.8603], ["O", 0.9702, 0.142, 0.7492], ["Ga", 0.8731, 0.4152, 0.8701], ["O", 0.7475, 0.1125, 0.7038], ["O", 0.3176, 0.8381, 0.9124], ["O", 0.2502, 0.6765, 0.8568]]}, "definitions": "The barrier for holes is the channel's valence edge less the insulator's, and that for electrons is the insulator's conduction edge less the channel's. By our own rule, the glass's valence edge passes over one filled level for every 20 anions, which in oxides usually puts it 0.2 to 0.7 eV under the highest, and with nitrogen can put it further. Its conduction edge passes over up to as many empty levels that are spread over fewer than ten atoms.", "run_times": ["r²SCAN and HSE06 on the channel's crystal (4 atoms): 11 s on 16 vCPUs (Intel Xeon).", "melt, quench and vibrations of the glass with PET-MAD, 6 runs (120 atoms): 1,070 to 3,274 s each on 4 vCPUs (AMD EPYC, Intel Xeon).", "r²SCAN relaxation of the glass in the DFT code, 6 runs (120 atoms): 166 to 704 s each on 16 vCPUs (AMD EPYC, Intel Xeon).", "levels of the glass in the DFT code, once with HSE06 and twice with dielectric-dependent PBE0, 6 runs (120 atoms): 421 to 1,448 s each on 16 vCPUs (AMD EPYC, Intel Xeon).", "melt and quench of the insulator on the channel with PET-MAD, 10 runs (302 atoms): 1,034 to 2,246 s each on 16 vCPUs (AMD EPYC, Intel Xeon).", "r²SCAN relaxation of the stack in the DFT code, 10 runs (392 atoms): 393 to 723 s each on 16 vCPUs (AMD EPYC, Intel Xeon)."]}